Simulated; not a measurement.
{"formula": "TiWO4", "space_group": "P2/m", "property": "electric field gradients and quadrupole couplings", "method": {"name": "r²SCAN+U (U = 1.4 eV on Ti and 3 eV on W)", "program": "dft", "known_error": "In our tests on 74 crystals, none a known magnet or with a U, 83 quadrupole couplings lay typically 10% from the measured ones, but small ones can be far off, and in four salts with nearly degenerate d orbitals Fe's Mössbauer splittings were mostly 1.6 to 3 times too large."}, "notes": ["The gradients are for atoms at rest. Vzz is the tensor's principal value of largest size. A coupling is the size of eQVzz/h, for the isotope's tabulated quadrupole moment Q (Stone, IAEA, INDC(NDS)-0833, 2021). A site's number counts its element's sites in the structure's order.", "Spin–orbit coupling is left out, which can move the gradients at and beside W. In our tests it moved some heavy elements' by next to nothing, and Bi's in Bi₂Se₃ by over half.", "We haven't compared a gradient at W1 and W2 with measurement, so the known error doesn't cover it.", "The gradients are those of the magnetic state, whose order, uneven filling of the orbitals or slight distortion can give a site a gradient or an asymmetry that the structure's symmetry forbids. Where it makes a site's atoms differ, the largest is given. An NQR line leaves out the hyperfine field of that order, which would split it.", "The remaining notes are on the crystal's structure and ground state.", "The gap in r²SCAN+U may be too narrow, but a U on Mo or W can also open a gap in a crystal that is really a metal.", "The magnetic orders were compared without spin–orbit coupling, which is strong on W, and can change which is lowest.", "r²SCAN+U can choose the wrong magnetic order, or give one to a crystal that really has none."], "caution": "Some of these results are doubtful; see the notes after them.", "values": {"sites": {"Ti1": {"Vzz_1e21_V_per_m2": -3.02, "asymmetry": 0.45, "Vzz_axis": "along b", "isotope": "49Ti", "quadrupole_coupling_size_MHz": 18.0, "highest_NQR_line_MHz": 3.79}, "Ti2": {"Vzz_1e21_V_per_m2": 1.55, "asymmetry": 0.25, "Vzz_axis": "at 86° to its shortest bond (to O)", "isotope": "49Ti", "quadrupole_coupling_size_MHz": 9.23, "highest_NQR_line_MHz": 1.97}, "W1": {"Vzz_1e21_V_per_m2": 22.0, "asymmetry": 0.54}, "W2": {"Vzz_1e21_V_per_m2": 21.5, "asymmetry": 0.88}, "O1": {"Vzz_1e21_V_per_m2": -3.66, "asymmetry": 0.92, "isotope": "17O", "quadrupole_coupling_size_MHz": 2.26, "highest_NQR_line_MHz": 0.606}, "O2": {"Vzz_1e21_V_per_m2": 3.09, "asymmetry": 0.91, "isotope": "17O", "quadrupole_coupling_size_MHz": 1.91, "highest_NQR_line_MHz": 0.514}, "O3": {"Vzz_1e21_V_per_m2": -3.11, "asymmetry": 0.89, "isotope": "17O", "quadrupole_coupling_size_MHz": 1.93, "highest_NQR_line_MHz": 0.518}, "O4": {"Vzz_1e21_V_per_m2": -2.87, "asymmetry": 0.6, "isotope": "17O", "quadrupole_coupling_size_MHz": 1.77, "highest_NQR_line_MHz": 0.502}, "O5": {"Vzz_1e21_V_per_m2": -3.67, "asymmetry": 0.87, "isotope": "17O", "quadrupole_coupling_size_MHz": 2.27, "highest_NQR_line_MHz": 0.614}, "O6": {"Vzz_1e21_V_per_m2": -4.01, "asymmetry": 0.39, "isotope": "17O", "quadrupole_coupling_size_MHz": 2.48, "highest_NQR_line_MHz": 0.723}}}, "structure": {"cell": {"a": 4.703, "b": 2.992, "c": 14.124, "beta": 90.36}, "sites": [["Ti", "1a", 0, 0, 0], ["Ti", "2n", 0.4983, 0.5, 0.1593], ["W", "1h", 0.5, 0.5, 0.5], ["W", "2m", -0.0026, 0, 0.3257], ["O", "2m", 0.2824, 0, 0.4298], ["O", "2m", 0.304, 0, 0.7746], ["O", "2m", 0.315, 0, 0.0956], ["O", "2n", 0.1849, 0.5, 0.9354], ["O", "2n", 0.2157, 0.5, 0.6033], ["O", "2n", 0.212, 0.5, 0.2569]], "relaxed_in": "r²SCAN+U (U = 1.4 eV on Ti and 3 eV on W)", "starting_structure": "a calculated one from the Materials Project"}, "ground_state": {"method": "r²SCAN+U", "program": "dft", "energy_above_hull_meV_per_atom": 13, "magnetic_order": "antiferromagnetic"}, "notes_on_the_results": {"notes": ["Where the asymmetry is near 1, Vzz's sign and axis say little.", "The remaining notes are on the crystal's structure and ground state.", "One compound that might be among its lowest competing phases, W₈O₂₁ (from the Materials Project, space group Pbam, with 116 atoms in its primitive cell), went uncalculated, so the energy above the hull may be too low.", "In its magnetic order, a distortion shifts atoms by up to 0.01 Å, which is averaged out in the structure that is given.", "The electrons with a U may settle in several states, and this is the lowest that a search found in this cell.", "A U works against bonds between atoms of Mo or W, and favours moments in their place: in our tests with r²SCAN, it removed the pairs of MoO₂'s measured structure, and took the real La₂Mo₂O₇ from 9 to 67 meV per atom above the hull. Here such atoms have moments and lie near enough to bond, so those moments, the structure and any gap may be false, and the crystal may seem more stable than it is."]}, "run_times": {"this_property": ["r²SCAN+U single point with electric field gradients (36 atoms, 96 k-points, spin-polarised): 2.5 min on 16 vCPUs (AMD EPYC)."]}}